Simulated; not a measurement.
{"formula": "Sr2Au17", "space_group": "R-3m", "property": "optical response and colour of a metal", "method": {"name": "r²SCAN", "program": "dft", "known_error": "In our tests on 21 metals, its reflectance near 633 nm missed the measured one by 4 percentage points in the median, but by 19 to 28 in copper, TiN and AuAl₂, and in an earlier test by 38 in VN."}, "notes": ["The spectrum is that of independent particles, without local fields or spin–orbit coupling. The free electrons' damping isn't calculated, but taken as 0.1 eV. The transitions between bands are smeared by 0.1 eV, and their lifetimes, which would smooth peaks and dips, are left out.", "A reflectance is a flat surface's at normal incidence, and the colour is that of its mirror reflection in daylight. They and ε are means over polarisations. The film is free-standing and has that mean ε, and the sunlight is AM1.5G. The sphere is far smaller than the wavelength, and a value for a range is a mean over photon energy.", "r²SCAN puts the filled d bands of Au too high, so any transitions from them begin too low, in a true metal by some tenths of an eV.", "The lowest plasmon is taken as the first energy at which ε₁ rises through zero with an ε₂ under 2, or under 5 if that zero is sharp."], "values": {"unscreened_plasma_energy_of_free_electrons_eV": 4.18, "least_unscreened_plasma_energy_over_polarisations_eV": 3.52, "polarisation_of_plasmon_and_onset": "along c", "lowest_plasmon_eV": null, "interband_onset_eV": null, "reflectance_percent": {"450 nm": 45, "550 nm": 57, "633 nm": 74, "650 nm": 75}, "permittivity_at_633_nm": {"ε1": -11, "ε2": 9.3}, "interband_ε2": {"0.5 eV": 133, "0.75 eV": 68, "1 eV": 37, "1.25 eV": 22, "1.5 eV": 18, "2 eV": 8.5, "3 eV": 9.0, "5 eV": 4.9}, "plasmonic_quality_−ε1/ε2_at_633_nm": 1.2, "colour_CIELAB": {"L*": 82, "a*": 8, "b*": 15, "C*": 17}, "sunlight_absorbed_by_an_opaque_piece_percent": 30, "daylight_through_a_10_nm_film_percent": 43, "width_of_hyperbolic_range_eV": 0.0, "absorption_of_a_small_sphere_in_water_um2_per_um3": {"400 to 700 nm": 27, "700 to 1350 nm": 3.5}, "mean_interband_ε2_from_800_to_2500_nm": 48}, "structure": {"cell": {"a": 9.676, "c": 14.015}, "sites": [["Sr", "6c", 0, 0, 0.3392], ["Au", "6c", 0, 0, 0.1013], ["Au", "9d", 0.5, 0, 0.5], ["Au", "18f", 0.3085, 0, 0], ["Au", "18h", 0.1647, 0.8353, 0.4885]], "relaxed_in": "r²SCAN", "starting_structure": "a calculated one from the Alexandria database"}, "ground_state": {"method": "r²SCAN", "program": "dft", "energy_above_hull_meV_per_atom": 0, "magnetic_order": "none"}, "notes_on_the_results": {"notes": ["The free electrons' plasma energy is 4.18 eV (3.5 across c and 5.2 along c). The plasmon is given for light polarised along c, where the crystal conducts best. That polarisation's ε₁ first rises through zero at 6.21 eV, but with an ε₂ of 3.1 that is too damped to count as a plasmon. With such a loss a zero counts only if its width is under a fifth of its energy, and this one's width is 4.53 eV. That polarisation has no plasmon up to 23 eV.", "For light polarised along c, the ε₂ of the transitions between bands is already over 1 at 0.3 eV, the lowest energy that is looked at, so no onset is given.", "At 633 nm, by axis, ε is −11 + 12i across c and −12 + 4.0i along c. Depending on the polarisation, it reflects 69% across c and 84% along c, a contrast of 16 points by the unrounded values.", "The absorption of a small sphere of it in water has no strong, clear peak between 0.5 and 5 eV, but rises to 85 μm² per μm³ by 5 eV. The sphere's plasmon needs ε₁ near −3.5 and a small ε₂.", "From 6.21 eV to 6.43 eV, ε₁ is negative for one polarisation and positive for another. But to count as hyperbolic it has to be larger in size than ε₂ in both, and no such range is 0.05 eV wide. Within that stretch it comes nearest at 6.31 eV, where ε is −0.18 + 2.9i across c and 0.17 + 3.0i along c."]}, "run_times": {"this_property": ["r²SCAN single point with independent-particle optics (19 atoms, 175 k-points, 292 bands, k·p interpolation between the k-points): 8.7 min on 4 vCPUs (Intel Xeon)."]}}